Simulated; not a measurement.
{"formula": "YAgTe2", "space_group": "P-42_1m", "property": "point defect", "of": {"defect": "Mg on Y's site"}, "method": {"name": "r²SCAN+rVV10 supercell at one k-point, searched from several starting structures in PBEsol, corrected for its size, and set against HSE06's band edges", "program": "VASP 6.6.1, with our DFT code for the band edges and the permittivity, and pydefect 0.10.1 for the correction", "known_error": "Twenty-four acceptors' levels were 0.26 eV from measured ones on average, and mostly too deep; formation energies were 0.5 eV off for Schottky and Frenkel pairs, nearly all in halides, and a like calculation of neutral oxygen vacancies was 0.8 eV off."}, "notes": ["Charges from +1 to −1 were calculated, in a supercell of 48 atoms whose images lie 10.1 Å apart. There, at one mean-value k-point, away from Γ, VASP relaxed eight defect structures with PBEsol, and then, with r²SCAN+rVV10, the best at each charge that the defect held. A relaxation stops, often at its first step in the second functional, once it is predicted to gain under 4 meV more in the first or 8 meV in the second, and that gain is counted. One that runs out of steps may have up to 50 meV left. The size correction (after Kumagai and Oba) uses a static permittivity of 16.3 to 17.8 by axis.", "Only the nearest neighbours are listed, so longer bonds may be left out.", "The remaining notes are on the crystal's structure and ground state.", "r²SCAN+rVV10 puts Cu's and Ag's filled d levels too high, so such a compound's gap is typically 0.6 to 1.1 eV too narrow, and can close."], "caution": "The crystal's structure or ground state is in some doubt; see the notes after the results.", "structure": {"cell": {"a": 7.114, "c": 4.633}, "sites": [["Ag", "2a", 0, 0, 0], ["Y", "2c", 0, 0.5, 0.2001], ["Te", "4e", 0.2026, 0.7026, 0.7129]], "relaxed_in": "r²SCAN+rVV10", "starting_structure": "a calculated one from the Materials Project"}, "values": {"host_band_gap_eV": 1.45, "stable_charges": [0, -1], "transition_levels": [{"charges": "0/-1", "above_valence_band_eV": 0.02, "below_conduction_band_eV": 1.43, "kind": "shallow acceptor"}], "formation_energy_with_fermi_level_at_valence_band_top_eV": {"0": 0.69, "-1": 0.71}, "formation_energy_with_fermi_level_in_mid_gap_eV": -0.02, "growth_for_these_energies": {"favours_the_defect": "most", "chemical_potentials_from_elements_at_0_K_eV": {"Mg": -1.97, "Y": -4.08}, "in_equilibrium_with": ["solid Y₂Te₃ from the Materials Project", "solid MgTe from the Materials Project", "solid MgTe₂ from the Materials Project"]}}, "ground_state": {"method": "r²SCAN+rVV10", "program": "our DFT code", "energy_above_hull_meV_per_atom": 2, "magnetic_order": "none"}, "notes_on_the_results": {"notes": ["Aligned by the mean electrostatic potential, HSE06's valence-band top lies 0.23 eV below r²SCAN+rVV10's, and its conduction-band bottom 0.15 eV above r²SCAN+rVV10's, whose gap is 1.06 eV with the supercell's settings. These values leave out spin–orbit coupling, which narrows the ground state's gap by 0.03 eV. Unless it is said below, a deep level stays put while those edges move, so its depth changes by that edge's shift.", "The level (0/−1) is shallow: no deeper state of its hole was found by a search that began in PBEsol, and a hydrogen-like model with a calculated band mass of 0.42 free-electron masses binds it by roughly 0.019 eV.", "At a charge of −1, it has 6 Te at 2.95 to 3.06 Å and 4 Ag at 3.75 Å, where Y had 6 Te at 3.02 to 3.13 Å and 4 Ag at 3.68 Å.", "These energies put the crystal 2 meV per atom above its competing phases of other formulas, which is within the functional's error, so it is taken as level with them, which narrows the chemical potentials' range or fixes them.", "With the Fermi level less than 0.74 eV below the conduction-band bottom its energy is below zero, so it would form until it had pushed the Fermi level back.", "The remaining notes are on the crystal's structure and ground state.", "Only estimates put some other structures of this formula higher, so one may still be lower. They rest on stored DFT results in our DFT code's r²SCAN, shifted by a fit to the scale of our DFT code's r²SCAN+rVV10. Only the shift depends on structures that a learned potential relaxed."]}, "run_times": {"this_property": ["Our DFT code, r²SCAN single point, 2 runs (8 atoms): 10 s (48 k-points) and 25 s (160 k-points) on 4 vCPUs.", "Our DFT code, r²SCAN single point with band energies, 5 runs (8 atoms): from 9 s (48 k-points, bands at 6 k-points) to 16 s (48 k-points, bands at 46 k-points) on 4 vCPUs, summing to 64 s.", "Our DFT code, HSE06 single point with band energies (8 atoms, 64 k-points, bands at 2 k-points): 65 s on 16 vCPUs (AMD EPYC).", "Our DFT code, r²SCAN DFPT Γ-point phonons, permittivity and Born charges with their ground state (8 atoms, 90 k-points, further k-points of its own for the field's response): 65 s on 16 vCPUs (AMD EPYC).", "pydefect, finite-size charge corrections, 7 runs: 2 to 3 s each on 4 vCPUs (AMD EPYC), summing to 15 s.", "Its runs, timed or not, include those on the perfect crystal, and any on an element, but not those behind its hull of competing phases."]}}